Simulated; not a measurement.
{"formula": "CdCr2(P2O7)2", "space_group": "P-1", "property": "magnetic ground state among collinear orders", "method": {"name": "r²SCAN+U (U = 1 eV on Cr)", "program": "dft", "known_error": "On oxides and halides with a U in our tests, it told rightly whether a magnet has a net moment or is an antiferromagnet in 158 of 184, missed measured ordered moments by 0.3 μB on average, and gave an order to 10 of 11 that really have none. Its competing phases and elements may have used any of our builds. Put on one zero, their energies agreed within 0.13 meV per atom in nine of ten, but about one magnetic run in fifty ended in another state."}, "notes": ["The moments are spins alone, and a site's is that within a sphere whose radius is about 0.4 of its atom's shortest bond.", "A label such as Cr1 counts that element's sites, in the structure's order.", "In our tests on oxides, the gap in r²SCAN with a U missed measured ones by 0.5 eV on average, and was about as often too wide as too narrow."], "caution": "Some of these results are doubtful; see the notes after them.", "values": {"magnetic_order": "ferromagnetic", "kind_of_order_is_decided_in_this_method": false, "net_moment_μB_per_formula_unit": 6.0, "magnetisation_T": 0.29, "site_moments_μB": {"Cr1": 2.38, "Cr2": 2.4}, "list_of_orders": [{"order": "spins opposed in none of the Cr1–Cr1 pairs at 4.76 Å, all of the Cr1–Cr2 pairs at 5.21 Å, none at 5.32 Å and all of the Cr1–Cr1 pairs at 6.93 Å", "energy_meV_per_magnetic_atom": -0.1}, {"order": "spins opposed in none of the Cr1–Cr1 pairs at 4.76 Å, half of the Cr1–Cr2 pairs at 5.21 Å, half at 5.32 Å and all of the Cr1–Cr1 pairs at 6.93 Å", "energy_meV_per_magnetic_atom": 0.0}, {"order": "parallel spins", "energy_meV_per_magnetic_atom": 0}, {"order": "spins opposed in all of the Cr1–Cr1 pairs at 4.76 Å, all of the Cr1–Cr2 pairs at 5.21 Å, all at 5.32 Å and all of the Cr1–Cr1 pairs at 6.93 Å", "energy_meV_per_magnetic_atom": 0.2}]}, "structure": {"cell": {"a": 4.758, "b": 6.928, "c": 7.724, "alpha": 90.28, "beta": 91.39, "gamma": 107.28}, "sites": [["Cd", "1a", 0, 0, 0], ["Cr", "1b", 0, 0, 0.5], ["Cr", "1e", 0.5, 0.5, 0], ["P", "2i", 0.046, 0.6247, 0.755], ["P", "2i", 0.3854, 0.7796, 0.2915], ["O", "2i", 0.1056, 0.8026, 0.6391], ["O", "2i", 0.1031, 0.3316, 0.0781], ["O", "2i", 0.1827, 0.9167, 0.2825], ["O", "2i", 0.1869, 0.558, 0.3402], ["O", "2i", 0.3208, 0.5663, 0.7925], ["O", "2i", 0.3839, 0.1776, 0.5676], ["O", "2i", 0.5009, 0.7671, 0.1077]], "relaxed_in": "r²SCAN+U (U = 1 eV on Cr)", "starting_structure": "a guess, made by putting other elements into another crystal's structure, and relaxing or resizing it with learned potentials"}, "ground_state": {"method": "r²SCAN+U", "program": "dft", "energy_above_hull_meV_per_atom": 0}, "notes_on_the_results": {"notes": ["By their coarse meshes of k-points, the list's energies can be several meV off.", "The lowest orders that were compared lie within 1 meV per magnetic atom of each other, so in this method the crystal would order only below about 10 K, if at all, unless other pairs of spins couple more strongly.", "The magnetic order is undecided, since the lowest states are too close to rank with confidence. One of them has opposed spins and no net moment, and the values are for another.", "No state is clearly lower than this one, of those found from 13 collinear starts. The list's distances and energies, per Cr, are from rougher runs with fewer k-points, on the structure relaxed from parallel spins. With the full k-points, and relaxed only where that promised a gain, the best other state lies 0.1 meV per Cr lower. That is so slight that parallel spins are shown by convention. The gap depends on the order: in r²SCAN+U and on the same k-points, another state, with opposed spins and no net moment, has a gap that is 0.17 eV wider. In the rougher runs, an opposed order at +0.6 meV per Cr has a gap in r²SCAN+U that is 0.30 eV wider than parallel spins'. The list leaves out further states, from 0.0 up."]}}